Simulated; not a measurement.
{"title": "CH₃* → CH₃(g), at a surface In atom at the trench's edge on InAs(001)-β2(2×4)", "sort": "desorption of a radical", "process": "epitaxy on InAs from the vapour, or its doping, pretreatment or contamination", "equation": "CH₃* → CH₃(g)", "surface": "InAs(001)-β2(2×4): two As dimers on top and one in a trench. It is clean but for the reacting site. The site is a threefold atom at the trench's edge and the dimer atom that it bears (In and As), of which the first bears CH₃ and the second nothing. The step takes place at the first of those two atoms. In the equation, * marks a group on the surface.", "series": [{"series": "desorption of a radical, as the crystal changes (reaction: CH₃* → CH₃(g); face: (001)-β2(2×4); cover of the other sites: none; site: a threefold atom at the trench's edge and the dimer atom that it bears; other atom's group: nothing)", "what_changes": "the crystal", "here": "InAs, at a surface In atom at the trench's edge"}, {"series": "desorption of a radical, as the site changes (reaction: CH₃* → CH₃(g); crystal: InAs; face: (001)-β2(2×4); cover of the other sites: none; other atom's group: nothing)", "what_changes": "the site", "here": "at a surface In atom at the trench's edge"}, {"series": "desorption of a radical, as the reaction changes (crystal: InAs; face: (001)-β2(2×4); cover of the other sites: none; other atom's group: nothing; at a surface In atom at the trench's edge)", "what_changes": "the reaction", "here": "CH₃* → CH₃(g)"}], "method": {"slab": "The slab has 7 atomic layers, and was built at the bulk's r²SCAN+rVV10 lattice constants. Its lowest two layers are held, as is the underside's ending of H on three dangling bonds in four. The top's reconstruction and cover were chosen, and weren't tested against others. For this record DFT relaxed all but the 56 held atoms of the slab's 128 (In₄₄As₅₆CH₂₇), in a periodic cell of 17.20 by 17.20 Å at 90° (2.96 nm²) that is 22.5 Å high.", "dft": "Plane-wave PAW DFT in our DFT code, with a cutoff of 510 eV (around which the plane waves fade out), the single k-point (0.25, 0.25), Gaussian smearing of 0.02 eV and a dipole correction. Each gas is one molecule in a box, at the same cutoff. Structures were converged on r²SCAN+rVV10's own forces, to 0.03 eV/Å unless a doubt says otherwise, by our optimiser, in which a learned potential only chooses the next point. Each energy is then a single point with a search for lower electronic states, magnetic ones included. The values in HSE06-D3(BJ), rev-vdW-DF2 and RPBE are such single points on r²SCAN+rVV10's structures, and not those methods' own minima or saddles. RPBE has no dispersion term, so can put a state that dispersion binds, as it does a large adsorbed molecule, far too high.", "search": "Where a state's sites or forms were searched, that was done with the potential PET-MAD (PET-MAD-S 1.6, learned from r²SCAN without spin), with D3(BJ) added. DFT relaxed the lowest few, and its lowest is given, passing over any that were seen to have split or swapped atoms. A lower form may exist.", "warnings": "The optimiser's points go through the program's interface for dynamics, which can warn of a trajectory's energy whenever the search jumps to an unrelated structure. A real change of electronic state at a given structure shows against its single point, and is then listed as a doubt."}, "known_errors": ["Too few measurements were found to check this sort of step. Against the measured barrier to methyl's desorption from GaAs(001), whose face and coverage needn't be ours, r²SCAN+rVV10 was 0.37 eV too low (19% of its size). On the same structures the error was 0.26 eV (13%) in HSE06-D3(BJ), 0.36 eV (18%) in rev-vdW-DF2, 0.74 eV (38%) in RPBE.", "On our structures, mostly of non-metals, VASP's single points repeated 133 of r²SCAN+rVV10's barriers to 0.008 eV on average (1% of their mean size), and 159 reaction energies to 0.012 eV (1%). A finer k-mesh moved such values by under 0.01 eV on average (under 1%), and by 0.17 eV at most.", "Energies are electronic ones, extrapolated to no smearing, with no zero-point, thermal or entropy terms and no spin–orbit coupling. They hold for this slab and coverage, and the slab's size wasn't varied for this case."], "values": [{"quantity": "desorption energy", "definition": "The energy that it takes to break the In–C bond and carry the radical to the gas, with the surface relaxed before and after. No path between the two was calculated.", "eV": {"r²SCAN+rVV10": 1.26, "HSE06-D3(BJ)": 1.38, "rev-vdW-DF2": 1.29, "RPBE": 0.96}, "agreement": "The slab's 3 methods with dispersion agree on the sign, and span 0.12 eV, or 10% of r²SCAN+rVV10's value. RPBE, without dispersion, has the same sign as r²SCAN+rVV10."}], "states": {"about": "All of these are r²SCAN+rVV10's, unless a key names another method. An atom's number is its place in the cell, and a bonded neighbour is any atom within about 1.3 times the sum of the covalent radii, which at a saddle can be a mere contact. Bader's charges are left out where their basins were doubtful, and on a slab with covalent bonds between like atoms, where their signs can mislead. Löwdin's are on another scale, and are too positive by the electrons that their orbitals miss, as their mean shows. Atoms' moments are Hirshfeld's. A slab's gap and edges are those of the whole thin slab at its k-points, surface states and underside included, so they aren't the material's own. Those points omit Γ, so they can overstate even the slab's gap, and serve only to compare states. Where a molecule has no bound empty level, its LUMO is a state of its box. The dipole is the whole cell's, and is positive where its positive end is on top.", "each": [{"state": "the surface before", "formula": "In₄₄As₅₆CH₂₇", "forms_relaxed_by_dft": 2, "bonded_neighbours_Å": {"In14": "C125 2.17, As31 2.66, As4 2.69, As27 2.71", "C125": "H128 1.09, H127 1.09, H126 1.09, In14 2.17"}, "loewdin_charges_e": {"In14": 0.47, "C125": -0.75, "mean of all atoms": 0.03}, "moments_muB": {"cell": 1.0, "As4": 0.59}, "gap_eV": {"r²SCAN+rVV10": 0.53, "HSE06-D3(BJ)": 0.92}, "band_edges_from_the_vacuum_eV": {"r²SCAN+rVV10": {"highest_filled": -5.18, "lowest_empty": -4.64}, "HSE06-D3(BJ)": {"highest_filled": -5.36, "lowest_empty": -4.45}}, "dipole_e_Å": -0.5, "positions_Å": "As4 8.69 7.46 15.75; In14 11.00 6.62 14.64; As27 10.87 4.31 13.23; As31 10.95 8.55 12.81; C125 12.81 6.59 15.82; H126 13.66 6.47 15.14; H127 12.92 7.53 16.37; H128 12.79 5.76 16.52"}, {"state": "the surface after", "formula": "In₄₄As₅₆H₂₄", "forms_relaxed_by_dft": 2, "bonded_neighbours_Å": {"In14": "As4 2.59, As31 2.61, As27 2.65"}, "loewdin_charges_e": {"In14": 0.36, "mean of all atoms": 0.03}, "gap_eV": {"r²SCAN+rVV10": 1.1, "HSE06-D3(BJ)": 1.47}, "band_edges_from_the_vacuum_eV": {"r²SCAN+rVV10": {"highest_filled": -5.26, "lowest_empty": -4.15}, "HSE06-D3(BJ)": {"highest_filled": -5.45, "lowest_empty": -3.98}}, "dipole_e_Å": -0.65, "positions_Å": "As4 8.64 7.35 16.25; In14 10.19 6.61 14.31; As27 10.88 4.29 13.22; As31 10.94 8.60 12.80"}, {"state": "CH₃ in the gas", "formula": "CH₃", "bonded_neighbours_Å": {"C1": "H4 1.08, H3 1.08, H2 1.08"}, "loewdin_charges_e": {"C1": -0.48, "mean of all atoms": 0.04}, "moments_muB": {"molecule": 1.0, "C1": 0.82}, "homo_lumo_gap_eV": {"r²SCAN+rVV10": 3.84, "HSE06-D3(BJ)": 4.4}}]}, "run_times": ["relaxations with the learned potential PET-MAD and D3(BJ), 2 runs (124 to 128 atoms): 26 to 56 s each on 8 vCPUs (AMD EPYC).", "a run of our DFT code that needed more memory, 2 runs (128 atoms): 1,738 to 2,339 s each on 16 vCPUs (AMD EPYC, Intel Xeon).", "r²SCAN+rVV10 relaxation in our DFT code, with the learned potential PET-MAD choosing the steps, 2 runs (128 atoms): 435 to 1,568 s each on 32 vCPUs (AMD EPYC).", "r²SCAN+rVV10 single point in our DFT code, with a search for lower electronic states, 4 runs (124 to 128 atoms): 300 to 409 s each on 16 vCPUs (AMD EPYC, Intel Xeon, Intel Xeon 6975P-C).", "rev-vdW-DF2 single point in our DFT code, with a search for lower electronic states, 2 runs (124 to 128 atoms): 364 to 475 s each on 16 vCPUs (AMD EPYC, Intel Xeon).", "RPBE single point in our DFT code, with a search for lower electronic states, 2 runs (124 to 128 atoms): 147 to 438 s each on 16 vCPUs (AMD EPYC, AMD EPYC 9755).", "HSE06-D3(BJ) single point in our DFT code, with a search for lower electronic states (128 atoms): 1,349 s on 32 vCPUs (Intel Xeon).", "r²SCAN+rVV10 relaxation in our DFT code, with the learned potential PET-MAD choosing the steps, 2 runs (124 atoms): 207 to 319 s each on 16 vCPUs (Intel Xeon).", "HSE06-D3(BJ) single point in our DFT code, with a search for lower electronic states (124 atoms): 44 s on one H100.", "r²SCAN+rVV10 relaxation of a molecule in our DFT code, with the learned potential PET-MAD choosing the steps (4 atoms): 38 s on 8 vCPUs (AMD EPYC).", "r²SCAN+rVV10 single point of a molecule in our DFT code, with a search for lower electronic states (4 atoms): 19 s on 8 vCPUs (AMD EPYC).", "rev-vdW-DF2 single point of a molecule in our DFT code, with a search for lower electronic states (4 atoms): 12 s on 8 vCPUs (AMD EPYC).", "RPBE single point of a molecule in our DFT code, with a search for lower electronic states (4 atoms): 8 s on 8 vCPUs (AMD EPYC).", "HSE06-D3(BJ) single point of a molecule in our DFT code, with a search for lower electronic states (4 atoms): 12 s on 8 vCPUs (AMD EPYC).", "ωB97M-V single point of a molecule in our DFT code, with a search for lower electronic states (4 atoms): 27 s on 8 vCPUs (AMD EPYC)."]}